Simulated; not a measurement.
{"formula": "C30H28N2O4S4", "space_group": "P-1", "property": "electric field gradients and quadrupole couplings", "method": {"name": "r²SCAN+rVV10", "program": "dft", "known_error": "In our tests on 74 crystals, 83 quadrupole couplings of various elements lay typically 10% from the measured ones, and within 25% four times in five, though small ones can be far off."}, "notes": ["The gradients are for atoms at rest. Vzz is the tensor's principal value of largest size. A coupling is the size of eQVzz/h, for the isotope's tabulated quadrupole moment Q (Stone, IAEA, INDC(NDS)-0833, 2021). A site's number counts its element's sites in the structure's order.", "Our tests had no ²H, and no ¹⁴N in a molecule. Where water or a CH₃, NH₃ or NH₄ group turns, a measured coupling is an average, and can be far smaller."], "caution": "Some of these results are doubtful; see the notes after them.", "values": {"sites": {"C1": {"Vzz_1e21_V_per_m2": 3.22, "asymmetry": 0.62}, "C2": {"Vzz_1e21_V_per_m2": 1.92, "asymmetry": 0.28}, "C3": {"Vzz_1e21_V_per_m2": -2.03, "asymmetry": 0.47}, "C4": {"Vzz_1e21_V_per_m2": -1.99, "asymmetry": 0.54}, "C5": {"Vzz_1e21_V_per_m2": 3.04, "asymmetry": 0.59}, "C6": {"Vzz_1e21_V_per_m2": 2.1, "asymmetry": 0.41}, "C7": {"Vzz_1e21_V_per_m2": 2.27, "asymmetry": 0.41}, "C8": {"Vzz_1e21_V_per_m2": 0.37, "asymmetry": 0.13}, "C9": {"Vzz_1e21_V_per_m2": 0.86, "asymmetry": 0.91}, "C10": {"Vzz_1e21_V_per_m2": 2.22, "asymmetry": 0.62}, "C11": {"Vzz_1e21_V_per_m2": -1.81, "asymmetry": 0.54}, "C12": {"Vzz_1e21_V_per_m2": 3.61, "asymmetry": 0.18}, "C13": {"Vzz_1e21_V_per_m2": -2.06, "asymmetry": 0.31}, "C14": {"Vzz_1e21_V_per_m2": -0.52, "asymmetry": 0.56}, "C15": {"Vzz_1e21_V_per_m2": -0.42, "asymmetry": 0.77}, "H1": {"Vzz_1e21_V_per_m2": 2.91, "asymmetry": 0.08, "isotope": "2H", "quadrupole_coupling_size_MHz": 0.201, "highest_NQR_line_MHz": 0.155}, "H2": {"Vzz_1e21_V_per_m2": 2.81, "asymmetry": 0.02, "isotope": "2H", "quadrupole_coupling_size_MHz": 0.194, "highest_NQR_line_MHz": 0.147}, "H3": {"Vzz_1e21_V_per_m2": 2.83, "asymmetry": 0.02, "isotope": "2H", "quadrupole_coupling_size_MHz": 0.195, "highest_NQR_line_MHz": 0.148}, "H4": {"Vzz_1e21_V_per_m2": 2.73, "asymmetry": 0.02, "isotope": "2H", "quadrupole_coupling_size_MHz": 0.189, "highest_NQR_line_MHz": 0.143}, "H5": {"Vzz_1e21_V_per_m2": 2.76, "asymmetry": 0.08, "isotope": "2H", "quadrupole_coupling_size_MHz": 0.191, "highest_NQR_line_MHz": 0.146}, "H6": {"Vzz_1e21_V_per_m2": 2.69, "asymmetry": 0.03, "isotope": "2H", "quadrupole_coupling_size_MHz": 0.186, "highest_NQR_line_MHz": 0.141}, "H7": {"Vzz_1e21_V_per_m2": 2.8, "asymmetry": 0.02, "isotope": "2H", "quadrupole_coupling_size_MHz": 0.194, "highest_NQR_line_MHz": 0.146}, "H8": {"Vzz_1e21_V_per_m2": 2.72, "asymmetry": 0.02, "isotope": "2H", "quadrupole_coupling_size_MHz": 0.188, "highest_NQR_line_MHz": 0.142}, "H9": {"Vzz_1e21_V_per_m2": 2.75, "asymmetry": 0.03, "isotope": "2H", "quadrupole_coupling_size_MHz": 0.19, "highest_NQR_line_MHz": 0.144}, "H10": {"Vzz_1e21_V_per_m2": 2.7, "asymmetry": 0.03, "isotope": "2H", "quadrupole_coupling_size_MHz": 0.186, "highest_NQR_line_MHz": 0.141}, "H11": {"Vzz_1e21_V_per_m2": 2.72, "asymmetry": 0.02, "isotope": "2H", "quadrupole_coupling_size_MHz": 0.188, "highest_NQR_line_MHz": 0.142}, "H12": {"Vzz_1e21_V_per_m2": 2.76, "asymmetry": 0.06, "isotope": "2H", "quadrupole_coupling_size_MHz": 0.191, "highest_NQR_line_MHz": 0.146}, "H13": {"Vzz_1e21_V_per_m2": 2.66, "asymmetry": 0.07, "isotope": "2H", "quadrupole_coupling_size_MHz": 0.183, "highest_NQR_line_MHz": 0.141}, "H14": {"Vzz_1e21_V_per_m2": 2.69, "asymmetry": 0.07, "isotope": "2H", "quadrupole_coupling_size_MHz": 0.186, "highest_NQR_line_MHz": 0.142}, "O1": {"Vzz_1e21_V_per_m2": -15.9, "asymmetry": 0.1, "isotope": "17O", "quadrupole_coupling_size_MHz": 9.86, "highest_NQR_line_MHz": 2.95}, "O2": {"Vzz_1e21_V_per_m2": -15.1, "asymmetry": 0.07, "isotope": "17O", "quadrupole_coupling_size_MHz": 9.36, "highest_NQR_line_MHz": 2.81}, "N": {"Vzz_1e21_V_per_m2": -7.44, "asymmetry": 0.05, "Vzz_axis": "at 89° to its shortest bond (to C)", "isotope": "14N", "quadrupole_coupling_size_MHz": 3.68, "highest_NQR_line_MHz": 2.8}, "S1": {"Vzz_1e21_V_per_m2": 17.0, "asymmetry": 0.6, "isotope": "33S", "quadrupole_coupling_size_MHz": 28.5, "highest_NQR_line_MHz": 15.1}, "S2": {"Vzz_1e21_V_per_m2": 17.2, "asymmetry": 0.72, "isotope": "33S", "quadrupole_coupling_size_MHz": 28.9, "highest_NQR_line_MHz": 15.6}}}, "structure": {"cell": {"a": 5.096, "b": 5.311, "c": 24.919, "alpha": 84.81, "beta": 85.67, "gamma": 83.97}, "sites": [["C", "2i", -0.024, 0.1041, 0.2172], ["C", "2i", 0.0248, 0.8214, 0.436], ["C", "2i", 0.0642, 0.9876, 0.4738], ["C", "2i", 0.1009, 0.6765, 0.7064], ["C", "2i", 0.1171, 0.4297, 0.2605], ["C", "2i", 0.1855, 0.8722, 0.731], ["C", "2i", 0.1887, 0.8477, 0.3886], ["C", "2i", 0.2237, 0.1701, 0.9584], ["C", "2i", 0.2319, 0.4464, 0.1191], ["C", "2i", 0.3855, -0.0055, 0.7013], ["C", "2i", 0.3565, 0.0366, 0.3891], ["C", "2i", 0.3516, 0.3318, 0.1711], ["C", "2i", 0.4517, 0.8869, 0.6525], ["C", "2i", 0.4333, 0.2395, 0.9143], ["C", "2i", 0.5561, 0.4794, 0.9243], ["H", "2i", 0.1204, 0.315, 0.557], ["H", "2i", 0.0732, 0.3299, 0.9638], ["H", "2i", 0.1228, 0.0097, 0.9489], ["H", "2i", 0.1138, 0.3083, 0.1048], ["H", "2i", 0.1856, 0.7378, 0.3541], ["H", "2i", 0.0982, 0.614, 0.128], ["H", "2i", 0.3098, 0.1198, 0.9973], ["H", "2i", 0.3458, 0.2619, 0.8752], ["H", "2i", 0.357, 0.5503, 0.0365], ["H", "2i", 0.4, 0.6374, 0.9279], ["H", "2i", 0.5915, 0.0833, 0.9117], ["H", "2i", 0.48, 0.1508, 0.7137], ["H", "2i", 0.4668, 0.15, 0.1649], ["H", "2i", 0.5189, 0.541, 0.8145], ["O", "2i", 0.0349, 0.0411, 0.8172], ["O", "2i", 0.2491, 0.5982, 0.2689], ["N", "2i", 0.1521, 0.2901, 0.215], ["S", "2i", 0.2658, 0.6355, 0.6457], ["S", "2i", 0.3083, 0.1797, 0.4492]], "relaxed_in": "r²SCAN+rVV10", "starting_structure": "a measured one from the Crystallography Open Database"}, "ground_state": {"method": "r²SCAN+rVV10", "program": "dft", "energy_above_hull_meV_per_atom": 177, "magnetic_order": "none"}, "notes_on_the_results": {"notes": ["By Löwdin's projections, N's p orbital along the axis of Vzz holds 1.55 electrons, and the two across it 1.19 each on average. These counts move charge from anions to cations, so they compare only between sites with like neighbours, and to about 0.03 electron. In our tests such counts followed large changes of a gradient, but not always those of about 10%.", "Where the asymmetry is near 1, Vzz's sign and axis say little.", "The remaining notes are on the crystal's structure and ground state.", "The crystal's relaxation moved far from the starting structure.", "Its volume ends 10% smaller than in the measured structure from which it began. The calculation leaves out thermal and zero-point expansion.", "In our tests on crystals of molecules, so narrow a gap in r²SCAN+rVV10 was typically 25 to 40% narrower than HSE06's, which may itself be too narrow."]}, "run_times": {"this_property": ["r²SCAN+rVV10 single point with electric field gradients (68 atoms, 64 k-points): 31 s on 16 vCPUs (AMD EPYC).", "r²SCAN+rVV10 single point (68 atoms, 64 k-points): 41 s on 16 vCPUs (AMD EPYC).", "Together these used 19 vCPU-minutes."]}}